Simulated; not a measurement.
{"formula": "TlI", "space_group": "Pm-3m", "property": "spin–orbit splittings at the band edges", "method": {"name": "r²SCAN with spin–orbit coupling", "program": "dft", "known_error": "In our tests on 11 semiconductors with no atom heavier than tellurium, r²SCAN's split-off energies were typically 5% under the measured ones (in Carrier and Wei, arXiv:cond-mat/0403409), while its gaps are usually too narrow, and its spin splittings have had only one test against measurement (Sakano et al., arXiv:1205.3005)."}, "notes": ["The bands, and so the gap, were made self-consistent with spin–orbit coupling, with no atom moved.", "The crystal has an inversion, which with time reversal keeps every level twofold, so no band's spins are split.", "The remaining notes are on the crystal's structure and ground state.", "A real form can lie above another if it is made at high pressure or temperature. DFT can also misrank two forms, as r²SCAN puts rutile above anatase, and hcp Co above bcc.", "Without spin–orbit coupling, the gap in r²SCAN+rVV10 of a halide of Tl or Pb is typically about 10% too narrow.", "With spin–orbit coupling a gap in r²SCAN+rVV10 is usually too narrow, so it needn't be nearer the real one than the gap without."], "structure": {"cell": {"a": 4.186}, "sites": [["Tl", "1a", 0, 0, 0], ["I", "1b", 0.5, 0.5, 0.5]], "relaxed_in": "r²SCAN+rVV10", "starting_structure": "a calculated one from the Materials Project"}, "values": {"r²SCAN_gap_without_the_coupling_eV": 1.93, "r²SCAN_gap_with_the_coupling_eV": 1.02, "valence_top_at": "X", "conduction_bottom_at": "R", "valence_spin_splitting_meV": 0, "valence_spin_splitting_coefficient_α_eV_Å": 0, "conduction_split_off_energy_eV": 1.08, "conduction_spin_splitting_meV": 0, "conduction_spin_splitting_coefficient_α_eV_Å": 0}, "measured": ["Measured on TlI (Cmcm): band gap 2.8 eV.", "Measured on TlI (Cmcm): band gap 2.79 eV."], "ground_state": {"method": "r²SCAN+rVV10", "program": "dft", "energy_above_hull_meV_per_atom": 9, "magnetic_order": "none"}, "notes_on_the_results": {"notes": ["Without the coupling, the conduction edge at R is a threefold level. With it, the edge there is twofold, counting spins, and a fourfold level lies 1.08 eV higher, which is the split-off energy.", "Without the coupling, the valence edge isn't a threefold level that lies clear of the other bands, so it gets no split-off energy.", "The remaining notes are on the crystal's structure and ground state.", "The crystal lies 9 meV per atom above another structure of this formula, a measured one (COD 9008981) in space group Cmcm."]}, "run_times": {"this_property": ["r²SCAN single point, 2 runs (2 atoms): 2 s (128 k-points) and 3 s (500 k-points) on 4 vCPUs.", "r²SCAN single point with band energies, 3 runs (2 atoms, 128 k-points): from 3 s (bands at 50 k-points) to 4 s (bands at 7 k-points) on 4 vCPUs, summing to 11 s.", "r²SCAN+SOC single point with band energies (2 atoms, 128 k-points, with a search for the band edges over many further k-points): 7 s on 4 vCPUs (AMD EPYC).", "Together these used 92 vCPU-seconds."]}}